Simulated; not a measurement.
{"formula": "Ca2TiIr4Si3", "space_group": "P-4m2", "property": "orbital make-up of the electronic states", "method": {"name": "r²SCAN, with Löwdin's projections of the states", "program": "our DFT code", "known_error": "In our tests on 61 crystals, our DFT code and VASP agreed within 0.05 eV on a centre and 1 point on a share nine times in ten, but another choice of orbitals often changes a share by 10 to 60% of itself, and typically moves a centre by 0.1 eV, or by 0.3 for an early metal's d and 0.7 for a metal's p."}, "notes": ["Our DFT code projects the states on free atoms' orbitals, made orthogonal by Löwdin's method, and our own script averages over energy, so counts and shares are approximate.", "A shell's centre is the mean energy of the middle 80% of its filled states, over all its element's atoms, and its marks are the means around their 10% and 90% points. Its count includes its share of the bonds, so a formally empty shell has one too.", "Energies are from the Fermi level, and states are counted down to −12 eV, or −17 for Ti 3d and Si 3p. A shell may have gaps between its marks, so its centre is a mean and needn't be a level. Weight in a distant band can pull a mark far out, and the centre too.", "Densities of states are of both spins, and are converged to about 5%, except beside narrow peaks and in dips. Those at the Fermi level are averaged over about 0.1 eV, so beside a steep edge they take in its tail.", "The rest of the states lies in shells that aren't named, such as most elements' outer s, or in no orbital, as between the atoms. Most metals' empty p shells aren't projected on, so their neighbours' counts and shares take in part of that weight.", "The empty d shell of Ca is projected on for the shares, and not for the counts.", "The d shell of Ca is wide enough to take in part of the neighbours' states, so its weight at the Fermi level can be too high.", "These states are calculated without spin–orbit coupling, which would split Ir 5d."], "structure": {"cell": {"a": 4.07, "c": 10.377}, "sites": [["Ca", "2g", 0, 0.5, 0.2595], ["Ti", "1a", 0, 0, 0], ["Ir", "1c", 0.5, 0.5, 0.5], ["Ir", "1d", 0, 0, 0.5], ["Ir", "2g", 0, 0.5, 0.8604], ["Si", "1b", 0.5, 0.5, 0], ["Si", "2g", 0, 0.5, 0.6226]], "relaxed_in": "r²SCAN", "starting_structure": "a calculated one from the Alexandria database"}, "values": {"filled_shells": {"Ti 3d": {"electrons_per_atom": 2.8, "centre_eV": -2.64, "lower_mark_eV": -5.0, "upper_mark_eV": -0.4}, "Ir 5d": {"electrons_per_atom": 8.2, "centre_eV": -3.39, "lower_mark_eV": -5.6, "upper_mark_eV": -1.7}, "Si 3p": {"electrons_per_atom": 3.0, "centre_eV": -4.22, "lower_mark_eV": -6.3, "upper_mark_eV": -1.0}}, "states_at_the_fermi_level_per_eV_per_atom": 0.41, "mean_states_per_eV_per_atom_in_ranges_from_the_fermi_level": {"−1.5 to 0 eV": 0.41, "−0.3 to 0 eV": 0.37, "0 to 0.3 eV": 0.51, "0 to 1.5 eV": 0.48}, "shares_at_the_fermi_level_percent": {"Ir 5d": 27, "Ti 3d": 21, "Si 3p": 21, "Ca 3d": 15, "the rest": 17}, "states_at_the_fermi_level_per_eV_per_atom_of_its_element": {"Ca 3d": 0.31, "Ti 3d": 0.84, "Ir 5d": 0.28, "Si 3p": 0.28}}, "ground_state": {"method": "r²SCAN", "program": "our DFT code", "energy_above_hull_meV_per_atom": 0, "magnetic_order": "none"}, "notes_on_the_results": {"notes": ["Within 1.5 eV of the Fermi level the density of states, per eV and atom and averaged over about 0.1 eV, is highest (0.75) at +0.85 eV. It stays above half of that from −0.13 to +1.03 eV. Within 1.5 eV of the Fermi level it is lowest (0.17) at +1.30 eV."]}, "run_times": {"this_property": ["Our DFT code, r²SCAN single point with density of states, 2 runs (10 atoms, 324 k-points, 1,792-point k-mesh for the density of states): 26 to 30 s each on 16 vCPUs (AMD EPYC).", "Of these, the runs added for the analysis of the shells (methods run: r²SCAN) used 8.0 vCPU-minutes.", "Of these, the runs added for the analysis of the Fermi level (methods run: r²SCAN) used 6.9 vCPU-minutes.", "A calculation may also rest on runs that weren't added for it."]}}